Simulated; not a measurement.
{"formula": "BaCuAs2", "space_group": "Cmcm", "property": "Bader charges", "method": {"name": "r²SCAN, with Bader's analysis of the density", "program": "our DFT code", "known_error": "In our tests on over 100 crystals, our DFT code's and VASP's mean charges of an element differed by 0.01 e in the median, and by about 0.3 e at most, in perchlorates, where our DFT code's match a calculation with all the electrons."}, "notes": ["Sites are numbered by element in the order of the structure's list, and are given only where an element's atoms differ by 0.05 e or more.", "A Bader charge is not an oxidation state: in a salt it's usually smaller, and in an alloy it also counts how the atoms share the space.", "Our own script averages the atoms' charges, and gives any maximum of the density on a bond between two like atoms of a non-metal or metalloid to those atoms.", "Electrons between the atoms, as in an electride, count as an atom's unless the density has a maximum there."], "values": {"mean_charges_e": {"Ba": 1.31, "Cu": 0.12, "As": -0.71}, "charges_of_unlike_sites_e": {"As1": -0.78, "As2": -0.64}, "mean_basin_volumes_Å3": {"Ba": 25.5, "Cu": 14.6, "As": 25.6}}, "structure": {"cell": {"a": 4.713, "b": 17.069, "c": 4.543}, "sites": [["Ba", "4c", 0, 0.1051, 0.25], ["Cu", "4c", 0, 0.3128, 0.25], ["As", "4c", 0, 0.463, 0.25], ["As", "4c", 0, 0.7501, 0.25]], "relaxed_in": "r²SCAN", "starting_structure": "a calculated one from the Alexandria database"}, "ground_state": {"method": "r²SCAN", "program": "our DFT code", "energy_above_hull_meV_per_atom": 20, "magnetic_order": "none"}, "run_times": {"this_property": ["Our DFT code, r²SCAN single point with Bader charges (8 atoms, 512 k-points): 41 s on 4 vCPUs (AMD EPYC)."]}}